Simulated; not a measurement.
{"formula": "C11H13N5O4", "space_group": "P2_1", "property": "effective masses", "method": {"name": "r²SCAN+rVV10 without spin–orbit coupling or phonons, as the bare bands' conductivity masses, averaged over each edge's carriers at 300 K", "program": "The DFT code and BoltzTraP2 26.3.1"}, "notes": ["A carrier's mass is the harmonic mean over directions.", "The distance to the next band is the least at one k-point, among the states within 0.1 eV of the edge.", "A density-of-states mass gives the effective density of states at 300 K, and can lie under the conductivity mass where a band isn't parabolic.", "Values are capped at 50 mₑ. A heavier mass is only rough, and the interpolation's noise can make it far too light.", "Coordinates of k are in the reciprocal axes of the conventional cell.", "The remaining notes are on the crystal's structure and ground state.", "In a crystal of molecules, the gap in r²SCAN+rVV10 was typically 35 to 45% narrower than by G₀W₀ in our tests."], "values": {"electron_mass_mₑ": 6.8, "electron_masses_by_direction_mₑ": {"along a": 2.9, "along b": 11, "normal to the ab plane": "over 50"}, "electron_density_of_states_mass_mₑ": 6.8, "effective_density_of_conduction_states_at_300_K_per_cm3": 4.5e+20, "conduction_bottom_at": "zone-boundary point k = (0.5, 0, −0.5)", "distance_to_the_next_conduction_band_eV": 0.0, "hole_mass_mₑ": 9.5, "hole_masses_by_direction_mₑ": {"along b": 4.8, "along a": 9.9, "normal to the ab plane": "over 50"}, "hole_density_of_states_mass_mₑ": 7.3, "effective_density_of_valence_states_at_300_K_per_cm3": 5e+20, "valence_top_at": "zone-boundary point k = (0, 0, 0.5)", "distance_to_the_next_valence_band_eV": 0.0}, "structure": {"cell": {"a": 5.221, "b": 9.873, "c": 11.248, "beta": 93.48}, "sites": [["C", "2a", 0.0095, 0, 0.3702], ["C", "2a", 0.0273, 0.1468, 0.4059], ["C", "2a", 0.0459, 0.9911, 0.0201], ["C", "2a", 0.0783, 0.372, 0.7999], ["C", "2a", 0.1825, 0.8243, 0.2548], ["C", "2a", 0.1877, 0.2419, 0.7479], ["C", "2a", 0.2297, 0.4269, 0.1138], ["C", "2a", 0.2669, 0.9338, 0.3443], ["C", "2a", 0.2864, 0.3557, 0.0116], ["C", "2a", 0.3839, 0.4009, 0.2185], ["C", "2a", 0.3968, 0.7455, 0.8929], ["H", "2a", 0.0862, 0.441, 0.5624], ["H", "2a", 0.1259, 0.2034, 0.3382], ["H", "2a", 0.14, 0.1559, 0.4907], ["H", "2a", 0.2048, 0.0405, 0.0687], ["H", "2a", 0.2412, 0.1631, 0.8123], ["H", "2a", 0.2249, 0.5441, 0.3205], ["H", "2a", 0.2907, 0.7352, 0.6596], ["H", "2a", 0.243, 0.6716, 0.8912], ["H", "2a", 0.3219, 0.7896, 0.1931], ["H", "2a", 0.3078, 0.8106, 0.4819], ["H", "2a", 0.3322, 0.2597, 0.6837], ["H", "2a", 0.389, 1.0074, 0.3015], ["H", "2a", 0.4603, 0.445, 0.3962], ["O", "2a", 0.0608, 0.7123, 0.3133], ["O", "2a", 0.1403, 0.4936, 0.7413], ["O", "2a", 0.2202, 0.7012, 0.5806], ["O", "2a", 0.407, 0.884, 0.4452], ["N", "2a", 0.0225, 0.5113, 0.092], ["N", "2a", 0.1054, 0.3981, 0.9253], ["N", "2a", 0.351, 0.4654, 0.3205], ["N", "2a", 0.4332, 0.8044, 0.788], ["N", "2a", 0.4756, 0.2654, 1.0025]], "relaxed_in": "r²SCAN+rVV10", "starting_structure": "a measured one from the Crystallography Open Database"}, "ground_state": {"method": "r²SCAN+rVV10", "program": "dft", "energy_above_hull_meV_per_atom": 263, "magnetic_order": "none"}, "notes_on_the_results": {"notes": ["Electrons, whose edge lies at the zone-boundary point k = (0.5, 0, −0.5): 2.89 mₑ along a, 11.0 along b and 260 normal to the ab plane, with a harmonic mean of 6.81. Their density-of-states mass, with all bands and valleys, is 6.84 mₑ. At the edge's own wavevector, the next band lies 0.09 eV higher. Among the states within 0.1 eV of the edge, that vertical distance falls to zero.", "Holes, whose edge lies at the zone-boundary point k = (0, 0, 0.5): 4.78 mₑ along b, 9.95 along a and 140 normal to the ab plane, with a harmonic mean of 9.48. Their density-of-states mass, with all bands and valleys, is 7.33 mₑ. At the edge's own wavevector, the next band lies 0.16 eV lower. Among the states within 0.1 eV of the edge, that vertical distance falls to zero.", "The remaining notes are on the crystal's structure and ground state.", "Its volume ends 5% smaller than in the measured structure from which it began. The calculation leaves out thermal and zero-point expansion."], "on_the_method": {"known_error": "We have no test on crystals of molecules or on bands as narrow as its electrons' and holes', whose masses depend strongly on the functional, and whose real carriers often hop as small polarons."}}, "run_times": {"this_property": ["r²SCAN+rVV10 single point with band energies, 5 runs (66 atoms, 16 k-points): from 31 s (bands at 36 k-points) to 2.9 min (bands at 320 k-points) on 16 vCPUs (Intel Xeon), summing to 8.3 min.", "BoltzTraP2, band interpolation and Boltzmann transport (66 atoms, 6 bands, 245 irreducible k-points): 3 s on 4 vCPUs (AMD EPYC).", "Together these used 2.2 vCPU-hours."]}}